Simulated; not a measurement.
{"formula": "RuZn4", "space_group": "I4/m", "property": "magnetic ground state among collinear orders", "method": {"name": "r²SCAN", "program": "dft", "known_error": "On metals with no moment on V to Ni or in an f shell in our tests, it told rightly whether a magnet has a net moment or is an antiferromagnet in 4 of 7, gave moments to 7 of 18 that have no magnetic order, and made weak magnets' moments several times too large. Its competing phases and elements may have used any of our builds. Put on one zero, their energies agreed within 0.13 meV per atom in nine of ten, but about one magnetic run in fifty ended in another state."}, "notes": ["The moments are spins alone, and a site's is that within a sphere whose radius is about 0.4 of its atom's shortest bond.", "The polarisation is averaged over about 0.1 eV."], "caution": "Some of these results are doubtful; see the notes after them.", "values": {"magnetic_order": "ferromagnetic", "kind_of_order_is_decided_in_this_method": false, "net_moment_μB_per_formula_unit": 0.15, "magnetisation_T": 0.025, "site_moments_μB": {"Ru": 0.16}, "spin_polarisation_at_fermi_level_percent": 44, "list_of_orders": [{"order": "parallel spins", "energy_meV_per_magnetic_atom": 0}, {"order": "no moments", "energy_meV_per_magnetic_atom": 4.1}]}, "structure": {"cell": {"a": 6.282, "c": 3.452}, "sites": [["Ru", "2a", 0, 0, 0], ["Zn", "8h", 0.2028, 0.3959, 0]], "relaxed_in": "r²SCAN", "starting_structure": "a calculated one from the Alexandria database"}, "ground_state": {"method": "r²SCAN", "program": "dft", "energy_above_hull_meV_per_atom": 81}, "notes_on_the_results": {"notes": ["By their coarse meshes of k-points, the list's energies can be several meV off.", "The magnetic order is undecided, since the lowest states are too close to rank with confidence. The values are for one of them. DFT often gives a metal weak moments that the real one lacks, so this one's may not be real.", "This is the lowest state found from five collinear starts. The list's distances and energies, per Ru, are from rougher runs with fewer k-points, on the structure relaxed from parallel spins. With the full k-points, and relaxed only where that promised a gain, the best other state lies 4.0 meV per Ru higher."]}}